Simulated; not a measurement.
{"formula": "C22H34Co2N2O20", "space_group": "P-1", "property": "surface energy and band edges", "of": {"face": "(1 -1 0)", "terminations": ["H (out of H2O2), with half a plane of H2O2 at 0.64 Å, O at 0.88 Å, C3H5O2 (out of C3H6O2) at 1.28 Å, H at 1.62 Å, CH at 1.76 Å, 2 C at 1.92 Å, C3O2 (out of C3O3) at 2.17 Å, CHNO (out of CH2NO) at 2.47 Å, H at 2.61 Å, H at 2.70 Å, O (out of HO) at 2.88 Å and CH at 3.06 Å beneath it as cut", "H (out of HO), with H (out of CH2NO) at 0.53 Å, O (out of C3O3) at 0.79 Å, H (out of C3H6O2) at 1.65 Å, H at 2.15 Å, half a plane of H2O2 at 2.36 Å, Co at 2.65 Å, HO2 (out of H2O2) at 3.01 Å and H at 3.16 Å beneath it as cut"]}, "method": {"name": "r²SCAN+rVV10 on a slab", "program": "dft"}, "notes": ["The cut isn't flat, but goes round some atoms.", "The cut breaks 0.8 Co–O (2.06 Å) bonds per nm², besides 7.6 H···O (1.59 to 1.89 Å) hydrogen bonds, for the two new faces together.", "The slab's two sides differ, so its energy and stress are their means, and any pair of numbers is in the order of the terminations.", "The slab is bare and stoichiometric. A learned potential (PET-OMat) chose its cut.", "The remaining notes are on the crystal's structure and ground state.", "Without a U, the gap in r²SCAN+rVV10 of a compound with moments on an open d shell can be several times too narrow.", "r²SCAN+rVV10 can choose the wrong magnetic order, or give one to a crystal that really has none."], "caution": "Some of these results are doubtful; see the notes after them.", "structure": {"cell": {"a": 6.998, "b": 10.378, "c": 10.466, "alpha": 111.11, "beta": 102.1, "gamma": 89.98}, "sites": [["N", "2i", 0.0184, 0.1439, 0.5186], ["H", "2i", 0.0413, 0.7739, 0.506], ["H", "2i", 0.0893, 0.9916, 0.6898], ["H", "2i", 0.0864, 0.3338, 0.8249], ["H", "2i", 0.1343, 0.8269, 0.3207], ["H", "2i", 0.1559, 0.1791, 0.5886], ["H", "2i", 0.1573, 0.0761, 0.349], ["H", "2i", 0.1616, 0.2959, 0.3073], ["H", "2i", 0.2636, 0.9329, 0.493], ["H", "2i", 0.2649, 0.8332, 0.9059], ["H", "2i", 0.2675, 0.681, 0.6481], ["H", "2i", 0.2917, 0.334, 0.4647], ["H", "2i", 0.3188, 0.977, 0.899], ["H", "2i", 0.3245, 0.6509, 0.4972], ["H", "2i", 0.3291, 0.4446, 0.2653], ["H", "2i", 0.4107, 0.7252, 0.0619], ["H", "2i", 0.4278, 0.9748, 0.1335], ["H", "2i", 0.4378, 0.0901, 0.7691], ["Co", "1a", 0, 0, 0], ["Co", "1g", 0, 0.5, 0.5], ["C", "2i", 0.0493, 0.0341, 0.388], ["C", "2i", 0.1215, 0.9086, 0.4184], ["C", "2i", 0.1197, 0.2358, 0.0307], ["C", "2i", 0.1671, 0.4073, 0.9241], ["C", "2i", 0.1978, 0.3737, 0.0435], ["C", "2i", 0.2081, 0.5656, 0.7992], ["C", "2i", 0.2402, 0.5345, 0.9305], ["C", "2i", 0.3017, 0.4694, 0.1715], ["C", "2i", 0.347, 0.6285, 0.058], ["C", "2i", 0.3774, 0.5969, 0.1791], ["C", "2i", 0.4938, 0.3081, 0.6855], ["O", "2i", 0.0245, 0.1521, 0.913], ["O", "2i", 0.1078, 0.4756, 0.6884], ["O", "2i", 0.148, 0.1988, 0.1363], ["O", "2i", 0.163, 0.3419, 0.4078], ["O", "2i", 0.2155, 0.66, 0.5458], ["O", "2i", 0.2598, 0.9348, 0.9551], ["O", "2i", 0.2844, 0.679, 0.8056], ["O", "2i", 0.3889, 0.2104, 0.688], ["O", "2i", 0.4495, 0.0089, 0.7965], ["O", "2i", 0.4924, 0.3337, 0.5761]], "relaxed_in": "r²SCAN+rVV10", "starting_structure": "a measured one from the Crystallography Open Database", "slab": {"atoms": 240, "thickness_A": 17.4, "surface_cell": {"a": 10.47, "b": 12.52, "gamma": 65.4}}}, "values": {"mean_surface_energy_J_per_m2": null, "ionisation_energy_eV": null, "electron_affinity_eV": null}, "ground_state": {"method": "r²SCAN+rVV10", "program": "dft", "energy_above_hull_meV_per_atom": 109, "magnetic_order": "ferromagnetic", "kind_of_order_is_decided_in_this_method": false}, "notes_on_the_results": {"notes": ["As cut, the slab seems to have an electric field inside, from a polar cut or from charge that passes between its sides, and it wasn't relaxed. Another termination of this face needn't have one. Such a field tilts a slab's levels, and makes its energy depend on its thickness. So its figures are unreliable, and none is given as a value.", "The remaining notes are on the crystal's structure and ground state.", "The magnetic order is undecided, since the lowest states are too close to rank with confidence."], "on_the_method": {"known_error": "None applies, since it gives no value."}}, "run_times": {"this_property": ["The learned potential PET-OMat, first guess at the structure, which DFT may not use (80 atoms): 53 s on 4 vCPUs (AMD EPYC).", "The learned potential PET-OMat, screening and relaxations of candidate slabs, 8 runs: from 8 s (at most 96 atoms) to 21 min (at most 200 atoms, 8 faces) on 16 vCPUs, summing to 54 min.", "r²SCAN+rVV10 relaxation in a fixed cell, 8 runs (spin-polarised, cell with vacuum): from 3.0 min (160 atoms, 4 k-points, 13 steps) to 12 min (160 atoms, 18 k-points, 14 steps) on 16 vCPUs, summing to 47 min.", "r²SCAN+rVV10 relaxation in a fixed cell (240 atoms, 18 k-points, spin-polarised, cell with vacuum, 13 steps): 23 min on 32 vCPUs (Intel Xeon).", "r²SCAN+rVV10 single point, 25 runs (spin-polarised): from 18 s (80 atoms, 20 k-points) to 44 min (240 atoms, 30 k-points, cell with vacuum) on 16 vCPUs, summing to 3.2 h.", "r²SCAN+rVV10 single point (240 atoms, 30 k-points, spin-polarised, cell with vacuum): 25 min on 32 vCPUs (Intel Xeon).", "r²SCAN+rVV10 single point with band energies, 5 runs (spin-polarised): from 12 s (80 atoms, 12 k-points, bands at 1 k-point) to 39 min (240 atoms, 32 k-points, bands at 17 k-points, cell with vacuum) on 16 vCPUs, summing to 53 min.", "HSE06 single point with band energies (80 atoms, 12 k-points, bands at 2 k-points, spin-polarised): 1.7 min on 32 vCPUs (Intel Xeon).", "HSE06 single point, 3 runs (160 atoms, 4 k-points, spin-polarised, cell with vacuum): 7.7 to 21 min each on 16 vCPUs, summing to 38 min.", "HSE06 single point (160 atoms, 6 k-points, spin-polarised, cell with vacuum): 15 min on 32 vCPUs (Intel Xeon).", "Together these used 138 vCPU-hours.", "These runs were for 7 cuts of its faces together."]}}